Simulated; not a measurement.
{"formula": "CuScS2", "space_group": "P2/m", "property": "large polarons", "method": {"name": "r²SCAN, by Fröhlich's model and Feynman's solution of it, from the band masses, the Born charges and the vibrations at Γ", "program": "dft", "known_error": "In our tests on six simple semiconductors and halides, the electrons' coupling lay within 20% of the value that follows from measurements in five (listed by Devreese, arXiv:cond-mat/0004497) and was half of it in CuCl (whose measured phonon we took from memory), and holes, edges of d or f bands and compounds of Pb, Bi or Po weren't tested."}, "notes": ["Masses are in electron masses, at the polar phonons' energy from each band edge, and α is the Fröhlich coupling. The model leaves out short-range forces, which can trap a carrier whatever its α.", "Here k is in the reciprocal vectors of the cell that is given.", "The remaining notes are on the crystal's structure and ground state.", "r²SCAN puts Cu's and Ag's filled d levels too high, so such a compound's gap is typically 0.6 to 1.1 eV too narrow, and can close."], "caution": "Some of these results are doubtful; see the notes after them.", "structure": {"cell": {"a": 6.049, "b": 3.728, "c": 6.44, "beta": 90.01}, "sites": [["Cu", "2m", 0.3839, 0, 0.3239], ["Sc", "1a", 0, 0, 0], ["Sc", "1f", 0, 0.5, 0.5], ["S", "2m", 0.238, 0, 0.667], ["S", "2n", 0.2416, 0.5, 0.165]], "relaxed_in": "r²SCAN", "starting_structure": "a calculated one from the Alexandria database"}, "values": {"electron_frohlich_coupling": 0.7, "electron_polaron_binding_meV": 28, "electron_polaron_mass_m_e": 0.58, "hole_frohlich_coupling": 0.738, "hole_polaron_binding_meV": 30, "hole_polaron_mass_m_e": 0.83, "mean_longitudinal_polar_phonon_meV": 40}, "ground_state": {"method": "r²SCAN", "program": "dft", "energy_above_hull_meV_per_atom": 0, "magnetic_order": "none"}, "notes_on_the_results": {"notes": ["ε∞ is 9.29 and ε₀ is 18.4, and 1/ε∞ − 1/ε₀, as a mean over directions, is 0.0520. The longitudinal polar modes that screen most lie between 30 and 47 meV.", "Electrons, at the zone-boundary point k = (0.5, 0.5, −0.5): the conductivity mass is 0.51, and α uses ⟨√m⟩² = 0.51. Summed over the polar modes, α is 0.70, and with a mean phonon of 40 meV the length √(ħ/2mω) is 13.7 Å. The polaron is bound by 28.1 meV, and its mass is 0.58.", "Holes, at Γ: the conductivity mass is 0.71, and α uses ⟨√m⟩² = 0.60. Summed over the polar modes, α is 0.74, and with a mean phonon of 40 meV the length √(ħ/2mω) is 12.7 Å. The polaron is bound by 29.5 meV, and its mass is 0.83. With the band's anisotropy, the coupling adds to the polaron's mass, to first order, as α = 0.86 would in a round band. By direction and band, the masses run from about 0.27 to 1.1 or more, so one mass stands for them only roughly.", "Each band within 0.12 eV of an edge is calculated out to 0.4 Å⁻¹ from it, and interpolated smoothly between the calculated directions. The conductivity mass is from the carriers' mean squared speed in those bands, by Boltzmann's weights. Their kT is set to two fifths of the phonons' energy, so that a parabolic band's current would be carried at that energy.", "For the coupling and the range of masses, a band is taken as a parabola in each direction, which understates α and the polaron's mass where it flattens further out. Where it doesn't reach the phonons' energy, the parabola is fitted where it comes nearest to that, and is rough. In the coupling, a split-off band counts by its Boltzmann factor at 300 K, or is left out if it's over 0.04 eV away and flat in some direction. A polaron's mass is the conductivity mass times the factor that Feynman's whole solution gives for the ellipsoid that best fits its band.", "With so narrow a calculated gap, ε∞ and a light band's mass can be far off, and the polarons' values with them."]}, "run_times": {"this_property": ["r²SCAN DFPT Γ-point phonons, permittivity and Born charges with their ground state (8 atoms, 168 k-points, further k-points of its own for the field's response): 29 s on 16 vCPUs (AMD EPYC).", "r²SCAN single point with band energies, 2 runs (8 atoms, 168 k-points, bands at 105 k-points): 23 to 24 s each on 4 vCPUs (Intel Xeon).", "Together these used 11 vCPU-minutes."]}}